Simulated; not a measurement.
{"formula": "MgCrIn5", "space_group": "P4/mmm", "property": "Bader charges", "method": {"name": "r²SCAN, with Bader's analysis of the density", "program": "our DFT code", "known_error": "In our tests on over 100 crystals, our DFT code's and VASP's mean charges of an element differed by 0.01 e in the median, and by about 0.3 e at most, in perchlorates, where our DFT code's match a calculation with all the electrons."}, "notes": ["Sites are numbered by element in the order of the structure's list, and are given only where an element's atoms differ by 0.05 e or more.", "A Bader charge is not an oxidation state: in a salt it's usually smaller, and in an alloy it also counts how the atoms share the space.", "Our own script averages the atoms' charges, and gives any maximum of the density on a bond between two like atoms of a non-metal or metalloid to those atoms.", "Electrons between the atoms, as in an electride, count as an atom's unless the density has a maximum there.", "The remaining notes are on the crystal's structure and ground state.", "r²SCAN puts the magnetic metals Cr, Fe and Co too low in energy beside many of their compounds, so one that has been made can seem unstable, most of all where that element is among its competing phases.", "r²SCAN can give a metal moments that are too large, or that the real one lacks, and can choose the wrong order."], "values": {"mean_charges_e": {"Mg": 1.53, "Cr": 0.37, "In": -0.38}, "charges_of_unlike_sites_e": {"In1": -0.34, "In2": -0.39}, "mean_basin_volumes_Å3": {"Mg": 7.5, "Cr": 16.1, "In": 28.6}}, "structure": {"cell": {"a": 4.822, "c": 7.162}, "sites": [["Mg", "1a", 0, 0, 0], ["Cr", "1b", 0, 0, 0.5], ["In", "1c", 0.5, 0.5, 0], ["In", "4i", 0, 0.5, 0.2831]], "relaxed_in": "r²SCAN", "starting_structure": "a guess, made by putting other elements into a known structure and scaling its cell"}, "ground_state": {"method": "r²SCAN", "program": "our DFT code", "energy_above_hull_meV_per_atom": 65, "magnetic_order": "ferromagnetic"}, "run_times": {"this_property": ["Our DFT code, r²SCAN single point with Bader charges (7 atoms, 512 k-points, spin-polarised): 55 s on 4 vCPUs (AMD EPYC)."]}}